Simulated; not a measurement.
{"formula": "Ba2Cd", "space_group": "I4/mmm", "property": "orbital make-up of the electronic states", "method": {"name": "r²SCAN+rVV10, with Löwdin's projections of the states", "program": "our DFT code", "known_error": "In our tests on 61 crystals, our DFT code and VASP agreed within 0.05 eV on a centre and 1 point on a share nine times in ten, but another choice of orbitals often changes a share by 10 to 60% of itself, and typically moves a centre by 0.1 eV, or by 0.3 for an early metal's d and 0.7 for a metal's p."}, "notes": ["Our DFT code projects the states on free atoms' orbitals, made orthogonal by Löwdin's method, and our own script averages over energy, so counts and shares are approximate.", "A shell's centre is the mean energy of the middle 80% of its filled states, over all its element's atoms, and its marks are the means around their 10% and 90% points. Its count includes its share of the bonds, so a formally empty shell has one too.", "In our tests against measurement (in arXiv:1505.05245 and arXiv:2007.11150), r²SCAN put the d states of Zn and Cd 1.6 to 3.2 eV too high.", "Energies are from the Fermi level, and states are counted down to −17 eV. A shell may have gaps between its marks, so its centre is a mean and needn't be a level. Weight in a distant band can pull a mark far out, and the centre too.", "Densities of states are of both spins, and are converged to about 5%, except beside narrow peaks and in dips. Those at the Fermi level are averaged over about 0.1 eV, so beside a steep edge they take in its tail.", "The rest of the states lies in shells that aren't named, such as most elements' outer s, or in no orbital, as between the atoms. Most metals' empty p shells aren't projected on, so their neighbours' counts and shares take in part of that weight.", "The empty d shell of Ba is projected on for the shares, and not for the counts.", "The d shell of Ba is wide enough to take in part of the neighbours' states, so its weight at the Fermi level can be too high.", "These states are calculated without spin–orbit coupling, which would split Ba 5p."], "caution": "The crystal's structure or ground state is in some doubt; see the notes after the results.", "structure": {"cell": {"a": 4.246, "c": 15.285}, "sites": [["Ba", "4e", 0, 0, 0.3702], ["Cd", "2a", 0, 0, 0]], "relaxed_in": "r²SCAN+rVV10", "starting_structure": "a measured one from the Crystallography Open Database"}, "values": {"filled_shells": {"Ba 5p": {"electrons_per_atom": 6.0, "centre_eV": -14.41, "lower_mark_eV": -14.6, "upper_mark_eV": -14.2}, "Cd 4d": {"electrons_per_atom": 10.0, "centre_eV": -8.87, "lower_mark_eV": -8.9, "upper_mark_eV": -8.8}}, "states_at_the_fermi_level_per_eV_per_atom": 1.04, "mean_states_per_eV_per_atom_in_ranges_from_the_fermi_level": {"−1.5 to 0 eV": 0.85, "−0.3 to 0 eV": 1.15, "0 to 0.3 eV": 0.78, "0 to 1.5 eV": 1.23}, "shares_at_the_fermi_level_percent": {"Ba 5d": 70, "the rest": 30}, "states_at_the_fermi_level_per_eV_per_atom_of_its_element": {"Ba 5d": 1.09, "Cd 4d": 0.011}}, "ground_state": {"method": "r²SCAN+rVV10", "program": "our DFT code", "energy_above_hull_meV_per_atom": 0, "magnetic_order": "none"}, "notes_on_the_results": {"notes": ["Within 1.5 eV of the Fermi level the density of states, per eV and atom and averaged over about 0.1 eV, is highest (1.92) at +1.40 eV. Within 1.5 eV of the Fermi level it is lowest (0.18) at the lower end of that range.", "The remaining notes are on the crystal's structure and ground state.", "Learned potentials relaxed some other structures of this formula and put them higher, and DFT didn't calculate them, so one may still be lower."]}, "run_times": {"this_property": ["Our DFT code, r²SCAN+rVV10 single point with density of states, 2 runs (3 atoms, 9×9×9 k-mesh, 16×16×16 k-mesh for the density of states): 10 s each on 16 vCPUs (AMD EPYC).", "Of these, the runs added for the analysis of the shells (methods run: r²SCAN+rVV10) used 2.7 vCPU-minutes.", "Of these, the runs added for the analysis of the Fermi level (methods run: r²SCAN+rVV10) used 2.7 vCPU-minutes.", "A calculation may also rest on runs that weren't added for it."]}}